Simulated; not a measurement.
{"material": "amorphous Zr₀.₈Hf₀.₂O₂ on InAs", "family": "amorphous insulators on silicon, germanium and other cubic channels", "design": {"channel": "InAs", "host": "Zr", "guest": "Hf", "share": 0.2, "nitrogen": 0}, "what": "one periodic stack of amorphous Zr₀.₈Hf₀.₂O₂ and InAs(001), with two interfaces", "formula": "Hf10In48Zr40As40O112", "method": "A stack is periodic, with two abrupt interfaces on InAs(001), and has no native oxide, interlayer, hydrogen or fixed charge. Both of the channel's faces end in In. The insulator has just enough extra anions to take the electrons of the faces' cut bonds. The insulator was melted and quenched between the faces by the learned potential PET-MAD, with every mass set to 25 u, under restraints that keep the channel whole, its back bonds free of anions, the anions apart and the film unpolarised. Then r²SCAN relaxed it for up to about eight steps at one k-point, with the channel's inner planes held, and lined up the two sides by the potentials at their atoms. The insulator's edges are medians over 6 cells of the glass alone, which PET-MAD quenched and r²SCAN relaxed. They are from PBE0 with 1/ε∞ of exact exchange, in one snapshot of PET-MAD's zero-point and 300 K vibrations. The channel's edges are HSE06's at r²SCAN's lattice, with the valence edge raised as spin–orbit coupling raises r²SCAN's. The code is our DFT code, but for the channel's lattice and spin–orbit shift and the glass's ε∞, which are VASP's.", "check_against_measurements": {"summary": "This method failed its check, against internal photoemission from one group on 12 channels and photoemission from seven groups on silicon. Between channels, a change in the insulator's conduction edge over the channel's valence edge was 0.68 eV off (root mean square), where 0.5 was allowed and predicting no change gives 0.70. A change of insulator was 0.69 eV off for electrons, against 0.64, and 0.87 for holes, against 0.92. Without silica, both were about twice as far off as predicting no change. Against internal photoemission, the conduction edges of insulators other than silica lay 0.5 eV too low on silicon, on average, and 0.5 eV too high on germanium. Barriers for holes were 0.7 eV too high on average, and Al₂O₃'s and HfO₂'s on silicon 0.9 to 2.3 eV too high. Nine of the alloy channels weren't compared, SiGe among them. The channel's gap, which the barrier for electrons subtracts, is unchecked, as are the density, the permittivity and the bonds.", "properties": {}}, "caveats": ["The potential feels no long-range field, and it sets where the ions near the interface end up, and so the interface's dipole. Melting eight pairs again in r²SCAN moved their mean barriers by up to 0.7 eV, and the standard errors leave that out.", "A stack has a gap if r²SCAN gives it over 0.3 eV at its one k-point. The others are averaged in, and the mean is unsound if they are the majority.", "By our own rule, a cell is partly crystallised if its cations' strongest Bragg peak is over half a perfect crystal's. Glassy ones have 0.15 to 0.4 of it, and some lie between.", "The hybrid's gaps of these glasses can miss those of real films by about 2 eV either way. Silica's is 9.9 eV against a measured 8.9 (Afanas'ev and Stesmans, 2000)."], "this_stack": {"electron_barrier_ev": 3.094, "hole_barrier_ev": 2.196, "r2scan_gap_at_one_k_point_ev": 1.234}, "mean_of_all_stacks": {"electron_barrier_ev": 2.753, "hole_barrier_ev": 2.535, "percent_with_a_gap": 100.0}, "partly_crystallised": false, "strongest_bragg_peak_of_the_cations": 0.207, "mean_atom_of_the_channel_faces": {"bonds_to_insulator_anions": 2.375, "bonds_to_insulator_cations": 0.188, "bonds_along_the_face": 0.0, "share_with_under_four_bonds": 0.062}, "largest_force_left_ev_angstrom": 0.085, "quench_ps": 13.8, "structure_from_learned_potential": {"lattice_angstrom": [[12.219, 0.0, 0.0], [0.0, 12.219, 0.0], [0.0, 0.0, 31.925]], "sites_fractional": [["In", 0.0167, 0.0143, 0.4808], ["In", 0.2541, 0.2433, 0.489], ["In", 0.9838, 0.4787, 0.4782], ["In", 0.2147, 0.7662, 0.503], ["In", 0.4451, 0.9675, 0.4786], ["In", 0.7608, 0.249, 0.466], ["In", 0.4688, 0.4886, 0.4756], ["In", 0.7728, 0.7736, 0.4684], ["As", 0.1275, 0.3661, 0.4355], ["As", 0.3639, 0.1245, 0.432], ["As", 0.1273, 0.8695, 0.4351], ["As", 0.3574, 0.6412, 0.4372], ["As", 0.6136, 0.3744, 0.4311], ["As", 0.8831, 0.1134, 0.427], ["As", 0.6081, 0.872, 0.4322], ["As", 0.8741, 0.6166, 0.4285], ["In", 0.0027, 0.2519, 0.3827], ["In", 0.2454, 0.9944, 0.3833], ["In", 0.0019, 0.7493, 0.3838], ["In", 0.2494, 0.5026, 0.3866], ["In", 0.4948, 0.244, 0.3826], ["In", 0.7423, 0.9936, 0.3826], ["In", 0.4912, 0.7402, 0.3835], ["In", 0.7441, 0.4971, 0.382], ["As", 0.125, 0.125, 0.3349], ["As", 0.375, 0.375, 0.3349], ["As", 0.125, 0.625, 0.3349], ["As", 0.375, 0.875, 0.3349], ["As", 0.625, 0.125, 0.3349], ["As", 0.875, 0.375, 0.3349], ["As", 0.625, 0.625, 0.3349], ["As", 0.875, 0.875, 0.3349], ["In", 0.0, 0.0, 0.287], ["In", 0.25, 0.25, 0.287], ["In", 0.0, 0.5, 0.287], ["In", 0.25, 0.75, 0.287], ["In", 0.5, 0.0, 0.287], ["In", 0.75, 0.25, 0.287], ["In", 0.5, 0.5, 0.287], ["In", 0.75, 0.75, 0.287], ["As", 0.125, 0.375, 0.2392], ["As", 0.375, 0.125, 0.2392], ["As", 0.125, 0.875, 0.2392], ["As", 0.375, 0.625, 0.2392], ["As", 0.625, 0.375, 0.2392], ["As", 0.875, 0.125, 0.2392], ["As", 0.625, 0.875, 0.2392], ["As", 0.875, 0.625, 0.2392], ["In", 0.0, 0.25, 0.1914], ["In", 0.25, 0.0, 0.1914], ["In", 0.0, 0.75, 0.1914], ["In", 0.25, 0.5, 0.1914], ["In", 0.5, 0.25, 0.1914], ["In", 0.75, 0.0, 0.1914], ["In", 0.5, 0.75, 0.1914], ["In", 0.75, 0.5, 0.1914], ["As", 0.125, 0.125, 0.1435], ["As", 0.375, 0.375, 0.1435], ["As", 0.125, 0.625, 0.1435], ["As", 0.375, 0.875, 0.1435], ["As", 0.625, 0.125, 0.1435], ["As", 0.875, 0.375, 0.1435], ["As", 0.625, 0.625, 0.1435], ["As", 0.875, 0.875, 0.1435], ["In", 0.0002, 0.0005, 0.0938], ["In", 0.2462, 0.2552, 0.098], ["In", 0.9964, 0.5023, 0.0965], ["In", 0.2525, 0.7483, 0.0939], ["In", 0.4986, 0.0024, 0.0965], ["In", 0.7533, 0.2512, 0.0939], ["In", 0.5004, 0.5008, 0.095], ["In", 0.7458, 0.7553, 0.0955], ["As", 0.1353, 0.389, 0.0479], ["As", 0.3778, 0.1393, 0.0517], ["As", 0.1294, 0.8789, 0.0437], ["As", 0.3824, 0.6302, 0.0447], ["As", 0.6314, 0.3804, 0.0471], ["As", 0.8839, 0.13, 0.0406], ["As", 0.6331, 0.8938, 0.0492], ["As", 0.8682, 0.6221, 0.0492], ["In", 0.0422, 0.24, 0.0029], ["In", 0.2762, 0.0031, 0.0038], ["In", 0.9802, 0.7633, 0.0046], ["In", 0.2812, 0.4794, 0.9971], ["In", 0.504, 0.2562, 0.0013], ["In", 0.7477, 0.0133, 0.9925], ["In", 0.5083, 0.7714, 0.0021], ["In", 0.7199, 0.5357, 0.9971], ["Zr", 0.6005, 0.0338, 0.7446], ["Zr", 0.2741, 0.4737, 0.8478], ["Zr", 0.5716, 0.4359, 0.7036], ["Zr", 0.2411, 0.4443, 0.6539], ["Hf", 0.5492, 0.5202, 0.8119], ["O", 0.0946, 0.5157, 0.6163], ["O", 0.8692, 0.1118, 0.8424], ["O", 0.9017, 0.548, 0.8642], ["O", 0.6231, 0.1267, 0.9726], ["Zr", 0.381, 0.7136, 0.6317], ["O", 0.1043, 0.3689, 0.676], ["O", 0.944, 0.6906, 0.9459], ["O", 0.4849, 0.5434, 0.5388], ["O", 0.0542, 0.1938, 0.6371], ["Hf", 0.5736, 0.6393, 0.9114], ["O", 0.4443, 0.7373, 0.9379], ["O", 0.2208, 0.5961, 0.6879], ["O", 0.9273, 0.6454, 0.7028], ["Zr", 0.8141, 0.5981, 0.7538], ["Zr", 0.2878, 0.6603, 0.9204], ["O", 0.3046, 0.3663, 0.899], ["O", 0.6592, 0.0749, 0.6814], ["Zr", 0.7496, 0.9638, 0.6462], ["O", 0.7412, 0.792, 0.6371], ["O", 0.1449, 0.2253, 0.9546], ["Zr", 0.1886, 0.8974, 0.651], ["O", 0.7455, 0.6291, 0.9014], ["Zr", 0.4706, 0.0046, 0.6517], ["O", 0.1106, 0.1026, 0.7691], ["Hf", 0.3322, 0.4839, 0.5574], ["O", 0.4385, 0.6873, 0.6912], ["O", 0.5035, 0.291, 0.666], ["Hf", 0.7881, 0.786, 0.9357], ["O", 0.5434, 0.1447, 0.6083], ["O", 0.9191, 0.4613, 0.7692], ["O", 0.1939, 0.3907, 0.806], ["O", 0.3553, 0.8826, 0.6539], ["O", 0.7194, 0.468, 0.5392], ["O", 0.9223, 0.7054, 0.5963], ["O", 0.8451, 0.3467, 0.8551], ["Zr", 0.4843, 0.2601, 0.8077], ["Zr", 0.9008, 0.7647, 0.659], ["Zr", 0.3808, 0.2513, 0.7149], ["Zr", 0.9936, 0.5489, 0.9164], ["O", 0.408, 0.9062, 0.9844], ["O", 0.8416, 0.8551, 0.9898], ["Zr", 0.9099, 0.856, 0.5524], ["O", 0.8814, 0.3469, 0.666], ["Zr", 0.9688, 0.0878, 0.6002], ["O", 0.7845, 0.1129, 0.6157], ["O", 0.1977, 0.828, 0.7113], ["Zr", 0.3699, 0.9026, 0.9218], ["O", 0.599, 0.1493, 0.7905], ["O", 0.5317, 0.565, 0.7479], ["O", 0.1323, 0.9989, 0.6001], ["Zr", 0.3486, 0.592, 0.7354], ["O", 0.3134, 0.911, 0.5209], ["Zr", 0.2702, 0.2041, 0.9155], ["O", 0.2353, 0.8105, 0.9254], ["Zr", 0.3799, 0.2417, 0.6049], ["O", 0.8757, 0.4582, 0.942], ["O", 0.9813, 0.5817, 0.5301], ["Zr", 0.113, 0.9361, 0.7532], ["O", 0.6534, 0.6937, 0.9708], ["O", 0.2905, 0.2599, 0.6592], ["O", 0.2533, 0.3697, 0.5935], ["O", 0.6426, 0.8046, 0.8977], ["Zr", 0.5747, 0.1318, 0.9109], ["O", 0.0902, 0.4609, 0.8742], ["O", 0.286, 0.0424, 0.9384], ["O", 0.433, 0.4065, 0.839], ["O", 0.0663, 0.7672, 0.6526], ["O", 0.6852, 0.2959, 0.7054], ["O", 0.1969, 0.65, 0.7661], ["O", 0.3399, 0.5581, 0.6162], ["Zr", 0.8067, 0.3234, 0.5563], ["Zr", 0.7541, 0.4468, 0.8956], ["O", 0.4191, 0.4038, 0.9739], ["Zr", 0.5492, 0.8639, 0.8457], ["O", 0.8392, 0.8932, 0.6948], ["O", 0.2242, 0.618, 0.5413], ["O", 0.0025, 0.8188, 0.7373], ["Zr", 0.4745, 0.3848, 0.9078], ["O", 0.8852, 0.4508, 0.5911], ["Hf", 0.6544, 0.7814, 0.5849], ["O", 0.1795, 0.566, 0.9521], ["O", 0.6301, 0.3602, 0.8129], ["O", 0.3575, 0.1849, 0.7814], ["O", 0.6839, 0.3324, 0.6014], ["O", 0.8748, 0.7189, 0.795], ["O", 0.7197, 0.5698, 0.8064], ["Zr", 0.6484, 0.0664, 0.5632], ["O", 0.4966, 0.7498, 0.5925], ["O", 0.8646, 0.8146, 0.8805], ["O", 0.9571, 0.0213, 0.5438], ["O", 0.7283, 0.8661, 0.8234], ["O", 0.772, 0.9667, 0.9278], ["O", 0.321, 0.1836, 0.5476], ["O", 0.3904, 0.8194, 0.8579], ["O", 0.7214, 0.19, 0.5286], ["Zr", 0.9817, 0.4137, 0.8278], ["O", 0.4811, 0.221, 0.8694], ["O", 0.2313, 0.6381, 0.8617], ["O", 0.6679, 0.2896, 0.8987], ["O", 0.9154, 0.9315, 0.6203], ["Hf", 0.9992, 0.3629, 0.6254], ["O", 0.5726, 0.5005, 0.6481], ["O", 0.0268, 0.2576, 0.8141], ["O", 0.4168, 0.5516, 0.905], ["O", 0.2266, 0.1728, 0.8585], ["O", 0.486, 0.3416, 0.7503], ["Zr", 0.1013, 0.6632, 0.5859], ["O", 0.1372, 0.0259, 0.6919], ["Zr", 0.1026, 0.691, 0.7154], ["O", 0.7339, 0.4862, 0.7206], ["O", 0.1988, 0.8737, 0.7994], ["O", 0.332, 0.3985, 0.5021], ["Zr", 0.5446, 0.768, 0.7347], ["O", 0.6299, 0.4849, 0.9456], ["O", 0.0723, 0.7987, 0.5449], ["Zr", 0.6534, 0.2263, 0.6493], ["Zr", 0.1981, 0.2235, 0.7993], ["Hf", 0.2503, 0.035, 0.5572], ["Hf", 0.765, 0.7053, 0.8428], ["O", 0.2311, 0.7623, 0.6088], ["Zr", 0.8402, 0.8657, 0.7592], ["Zr", 0.8034, 0.974, 0.8657], ["O", 0.3708, 0.5681, 0.8034], ["O", 0.7696, 0.7382, 0.5345], ["O", 0.5964, 0.4958, 0.8741], ["O", 0.8128, 0.2423, 0.7782], ["Zr", 0.2882, 0.7439, 0.8122], ["O", 0.555, 0.8988, 0.6993], ["O", 0.9568, 0.9684, 0.7865], ["O", 0.3465, 0.065, 0.6124], ["O", 0.5747, 0.6882, 0.8405], ["O", 0.6879, 0.6211, 0.5933], ["O", 0.8959, 0.8761, 0.4902], ["Zr", 0.5929, 0.477, 0.5862], ["O", 0.711, 0.739, 0.7409], ["O", 0.1533, 0.0996, 0.5107], ["O", 0.5387, 0.013, 0.5275], ["O", 0.4408, 0.2184, 0.9414], ["O", 0.4503, 0.0962, 0.7058], ["O", 0.5464, 0.903, 0.7822], ["O", 0.4004, 0.7483, 0.7665], ["O", 0.9432, 0.2498, 0.5779], ["O", 0.755, 0.0086, 0.7576], ["O", 0.9627, 0.2103, 0.725], ["Zr", 0.7276, 0.2308, 0.8332], ["Hf", 0.9431, 0.136, 0.7846], ["Zr", 0.8314, 0.5833, 0.5595], ["O", 0.4605, 0.371, 0.5812], ["O", 0.674, 0.0802, 0.8628], ["Zr", 0.837, 0.3427, 0.7253], ["O", 0.7468, 0.927, 0.5668], ["O", 0.2194, 0.2647, 0.7343], ["O", 0.5969, 0.9418, 0.6157], ["Hf", 0.1086, 0.196, 0.6968], ["O", 0.4996, 0.9825, 0.8926], ["O", 0.3649, 0.4468, 0.7011], ["O", 0.8738, 0.3532, 0.4976]]}, "structure_after_r2scan": {"lattice_angstrom": [[12.219, 0.0, 0.0], [0.0, 12.219, 0.0], [0.0, 0.0, 31.925]], "sites_fractional": [["In", 0.0159, 0.0125, 0.481], ["In", 0.2538, 0.2402, 0.4898], ["In", 0.9773, 0.4764, 0.4771], ["In", 0.2135, 0.7627, 0.5041], ["In", 0.4449, 0.964, 0.4785], ["In", 0.7585, 0.2443, 0.4663], ["In", 0.4682, 0.4852, 0.4763], ["In", 0.7733, 0.7705, 0.4692], ["As", 0.1268, 0.365, 0.4363], ["As", 0.3654, 0.1236, 0.4325], ["As", 0.1282, 0.8674, 0.4356], ["As", 0.3575, 0.6386, 0.4374], ["As", 0.6132, 0.3721, 0.4316], ["As", 0.8831, 0.1122, 0.4267], ["As", 0.608, 0.8692, 0.4325], ["As", 0.8723, 0.6164, 0.4271], ["In", 0.0028, 0.2525, 0.3833], ["In", 0.2454, 0.9942, 0.3843], ["In", 0.0022, 0.7499, 0.3842], ["In", 0.2483, 0.5011, 0.3871], ["In", 0.4942, 0.2432, 0.383], ["In", 0.7413, 0.9924, 0.3833], ["In", 0.4903, 0.7385, 0.3837], ["In", 0.7421, 0.4954, 0.3821], ["As", 0.125, 0.125, 0.3349], ["As", 0.375, 0.375, 0.3349], ["As", 0.125, 0.625, 0.3349], ["As", 0.375, 0.875, 0.3349], ["As", 0.625, 0.125, 0.3349], ["As", 0.875, 0.375, 0.3349], ["As", 0.625, 0.625, 0.3349], ["As", 0.875, 0.875, 0.3349], ["In", 0.0, 0.0, 0.287], ["In", 0.25, 0.25, 0.287], ["In", 0.0, 0.5, 0.287], ["In", 0.25, 0.75, 0.287], ["In", 0.5, 0.0, 0.287], ["In", 0.75, 0.25, 0.287], ["In", 0.5, 0.5, 0.287], ["In", 0.75, 0.75, 0.287], ["As", 0.125, 0.375, 0.2392], ["As", 0.375, 0.125, 0.2392], ["As", 0.125, 0.875, 0.2392], ["As", 0.375, 0.625, 0.2392], ["As", 0.625, 0.375, 0.2392], ["As", 0.875, 0.125, 0.2392], ["As", 0.625, 0.875, 0.2392], ["As", 0.875, 0.625, 0.2392], ["In", 0.0, 0.25, 0.1914], ["In", 0.25, 0.0, 0.1914], ["In", 0.0, 0.75, 0.1914], ["In", 0.25, 0.5, 0.1914], ["In", 0.5, 0.25, 0.1914], ["In", 0.75, 0.0, 0.1914], ["In", 0.5, 0.75, 0.1914], ["In", 0.75, 0.5, 0.1914], ["As", 0.125, 0.125, 0.1435], ["As", 0.375, 0.375, 0.1435], ["As", 0.125, 0.625, 0.1435], ["As", 0.375, 0.875, 0.1435], ["As", 0.625, 0.125, 0.1435], ["As", 0.875, 0.375, 0.1435], ["As", 0.625, 0.625, 0.1435], ["As", 0.875, 0.875, 0.1435], ["In", 0.001, 0.9994, 0.093], ["In", 0.2468, 0.2548, 0.0974], ["In", 0.9976, 0.5011, 0.096], ["In", 0.253, 0.7486, 0.0934], ["In", 0.4997, 0.0009, 0.0958], ["In", 0.7555, 0.2503, 0.0933], ["In", 0.502, 0.4994, 0.0938], ["In", 0.7485, 0.7528, 0.0947], ["As", 0.1337, 0.3861, 0.0469], ["As", 0.3808, 0.1404, 0.0511], ["As", 0.133, 0.8812, 0.0424], ["As", 0.3813, 0.6286, 0.0445], ["As", 0.6387, 0.383, 0.0457], ["As", 0.8862, 0.1293, 0.0395], ["As", 0.6355, 0.8922, 0.0488], ["As", 0.8693, 0.6188, 0.0479], ["In", 0.0507, 0.2317, 0.0009], ["In", 0.2807, 0.0072, 0.0017], ["In", 0.9817, 0.7633, 0.0051], ["In", 0.278, 0.4786, 0.9967], ["In", 0.5101, 0.2567, 0.0019], ["In", 0.7479, 0.0121, 0.9917], ["In", 0.5103, 0.7682, 0.0024], ["In", 0.7312, 0.5301, 0.9916], ["Zr", 0.5985, 0.0327, 0.7448], ["Zr", 0.2761, 0.4697, 0.8502], ["Zr", 0.5751, 0.4316, 0.7047], ["Zr", 0.2432, 0.4432, 0.6543], ["Hf", 0.5501, 0.5099, 0.8104], ["O", 0.0969, 0.5151, 0.6154], ["O", 0.8721, 0.1072, 0.8402], ["O", 0.9044, 0.5423, 0.8644], ["O", 0.6212, 0.1226, 0.9707], ["Zr", 0.3827, 0.7112, 0.6327], ["O", 0.107, 0.3678, 0.675], ["O", 0.9439, 0.6899, 0.9457], ["O", 0.4839, 0.5393, 0.539], ["O", 0.0537, 0.1914, 0.6374], ["Hf", 0.5747, 0.6433, 0.91], ["O", 0.4478, 0.7381, 0.9381], ["O", 0.2251, 0.5966, 0.6868], ["O", 0.9292, 0.6417, 0.7025], ["Zr", 0.8179, 0.5949, 0.7548], ["Zr", 0.2864, 0.6619, 0.9211], ["O", 0.3065, 0.3693, 0.9017], ["O", 0.6536, 0.0711, 0.6807], ["Zr", 0.7485, 0.9609, 0.6457], ["O", 0.7441, 0.7893, 0.6365], ["O", 0.164, 0.2142, 0.9562], ["Zr", 0.1933, 0.8974, 0.6508], ["O", 0.7464, 0.6269, 0.8992], ["Zr", 0.4724, 0.0021, 0.6532], ["O", 0.1128, 0.1011, 0.7684], ["Hf", 0.3303, 0.4814, 0.5579], ["O", 0.4402, 0.6844, 0.692], ["O", 0.5056, 0.288, 0.6683], ["Hf", 0.791, 0.7853, 0.9357], ["O", 0.5417, 0.1427, 0.6086], ["O", 0.9228, 0.4594, 0.7702], ["O", 0.1822, 0.3942, 0.8092], ["O", 0.3586, 0.879, 0.655], ["O", 0.7196, 0.4654, 0.5398], ["O", 0.9235, 0.7033, 0.5968], ["O", 0.8452, 0.3432, 0.8553], ["Zr", 0.4814, 0.2521, 0.8117], ["Zr", 0.9037, 0.7663, 0.6599], ["Zr", 0.3822, 0.2525, 0.7171], ["Zr", 0.9889, 0.5462, 0.9176], ["O", 0.4093, 0.9035, 0.9851], ["O", 0.8434, 0.854, 0.99], ["Zr", 0.9097, 0.8534, 0.5526], ["O", 0.884, 0.3488, 0.6654], ["Zr", 0.9696, 0.0853, 0.6002], ["O", 0.7821, 0.1113, 0.6158], ["O", 0.1982, 0.8257, 0.7104], ["Zr", 0.3772, 0.8996, 0.9217], ["O", 0.5981, 0.1463, 0.7916], ["O", 0.5338, 0.5638, 0.7478], ["O", 0.1317, 0.9969, 0.5995], ["Zr", 0.3504, 0.5885, 0.7359], ["O", 0.3124, 0.9085, 0.5202], ["Zr", 0.2844, 0.203, 0.9119], ["O", 0.238, 0.8125, 0.925], ["Zr", 0.3796, 0.2373, 0.6059], ["O", 0.8599, 0.4621, 0.9425], ["O", 0.9716, 0.5823, 0.5272], ["Zr", 0.1136, 0.9341, 0.7518], ["O", 0.6587, 0.6923, 0.9688], ["O", 0.2904, 0.2525, 0.6605], ["O", 0.2538, 0.3663, 0.5945], ["O", 0.648, 0.8027, 0.8958], ["Zr", 0.5689, 0.1314, 0.9093], ["O", 0.0893, 0.4566, 0.8785], ["O", 0.3051, 0.0445, 0.9367], ["O", 0.436, 0.3971, 0.8421], ["O", 0.0698, 0.7624, 0.651], ["O", 0.6904, 0.293, 0.7049], ["O", 0.1981, 0.6468, 0.7652], ["O", 0.3433, 0.5555, 0.616], ["Zr", 0.8064, 0.3212, 0.5563], ["Zr", 0.7505, 0.4504, 0.8906], ["O", 0.4228, 0.4137, 0.9762], ["Zr", 0.5491, 0.8606, 0.8443], ["O", 0.8348, 0.8931, 0.6944], ["O", 0.2231, 0.6152, 0.542], ["O", 0.0007, 0.819, 0.7325], ["Zr", 0.4809, 0.3963, 0.9126], ["O", 0.8884, 0.4469, 0.5901], ["Hf", 0.6537, 0.7788, 0.5852], ["O", 0.1779, 0.5697, 0.9526], ["O", 0.6311, 0.3572, 0.8128], ["O", 0.3557, 0.1875, 0.7817], ["O", 0.6837, 0.3291, 0.6014], ["O", 0.875, 0.7199, 0.7945], ["O", 0.7227, 0.566, 0.8077], ["Zr", 0.647, 0.0641, 0.5636], ["O", 0.4962, 0.7472, 0.593], ["O", 0.8652, 0.813, 0.8794], ["O", 0.9561, 0.018, 0.5437], ["O", 0.7285, 0.8697, 0.8226], ["O", 0.7769, 0.9631, 0.9279], ["O", 0.32, 0.1811, 0.5485], ["O", 0.39, 0.8171, 0.8573], ["O", 0.72, 0.1872, 0.5284], ["Zr", 0.9899, 0.4111, 0.8286], ["O", 0.4471, 0.1834, 0.8684], ["O", 0.2321, 0.6344, 0.8621], ["O", 0.646, 0.2914, 0.8943], ["O", 0.916, 0.9292, 0.6204], ["Hf", 0.0013, 0.3603, 0.6246], ["O", 0.5741, 0.4961, 0.6493], ["O", 0.0232, 0.2552, 0.8127], ["O", 0.4164, 0.5561, 0.9045], ["O", 0.2177, 0.177, 0.8578], ["O", 0.4872, 0.3419, 0.7532], ["Zr", 0.1027, 0.6657, 0.5885], ["O", 0.1414, 0.0251, 0.6916], ["Zr", 0.1041, 0.6874, 0.7145], ["O", 0.7361, 0.4832, 0.7221], ["O", 0.1964, 0.8679, 0.7983], ["O", 0.3312, 0.3954, 0.5022], ["Zr", 0.5455, 0.7642, 0.7354], ["O", 0.6245, 0.4849, 0.9433], ["O", 0.0717, 0.7953, 0.5449], ["Zr", 0.6544, 0.2232, 0.6497], ["Zr", 0.1935, 0.2257, 0.7989], ["Hf", 0.2509, 0.0314, 0.5573], ["Hf", 0.7636, 0.7085, 0.842], ["O", 0.2357, 0.7633, 0.608], ["Zr", 0.839, 0.8652, 0.7583], ["Zr", 0.8051, 0.9731, 0.8658], ["O", 0.3711, 0.5566, 0.8033], ["O", 0.769, 0.7362, 0.5348], ["O", 0.5946, 0.5008, 0.8723], ["O", 0.8127, 0.2379, 0.7764], ["Zr", 0.2867, 0.7402, 0.8123], ["O", 0.555, 0.8954, 0.6995], ["O", 0.9592, 0.9654, 0.7835], ["O", 0.3458, 0.0585, 0.6124], ["O", 0.5762, 0.6899, 0.8389], ["O", 0.6853, 0.6185, 0.5934], ["O", 0.8961, 0.8739, 0.4901], ["Zr", 0.592, 0.4736, 0.5871], ["O", 0.712, 0.7363, 0.7414], ["O", 0.1541, 0.0966, 0.5105], ["O", 0.5397, 0.0098, 0.5269], ["O", 0.4529, 0.2343, 0.9409], ["O", 0.4489, 0.0945, 0.7071], ["O", 0.5451, 0.9016, 0.7815], ["O", 0.4013, 0.7419, 0.7678], ["O", 0.9439, 0.2463, 0.5774], ["O", 0.7541, 0.0081, 0.7566], ["O", 0.9669, 0.2106, 0.7238], ["Zr", 0.7316, 0.2283, 0.8318], ["Hf", 0.9433, 0.1324, 0.7825], ["Zr", 0.8312, 0.5812, 0.5608], ["O", 0.4598, 0.3672, 0.582], ["O", 0.6799, 0.0856, 0.8644], ["Zr", 0.842, 0.3415, 0.7249], ["O", 0.7466, 0.9251, 0.5672], ["O", 0.219, 0.2703, 0.7352], ["O", 0.5963, 0.9389, 0.6155], ["Hf", 0.1148, 0.1958, 0.696], ["O", 0.5095, 0.973, 0.8925], ["O", 0.3651, 0.4424, 0.7018], ["O", 0.8716, 0.3482, 0.4968]]}, "definitions": "The barrier for holes is the channel's valence edge less the insulator's, and that for electrons is the insulator's conduction edge less the channel's. By our own rule, the glass's valence edge passes over one filled level for every 20 anions, which in oxides usually puts it 0.2 to 0.7 eV under the highest, and with nitrogen can put it further. Its conduction edge passes over up to as many empty levels that are spread over fewer than ten atoms.", "run_times": ["r²SCAN and HSE06 on the channel's crystal in our DFT code (8 atoms): 52 s on 16 vCPUs (AMD EPYC).", "melt, quench and vibrations of the glass with PET-MAD, 6 runs (105 atoms): 776 to 2,480 s each on 4 vCPUs (AMD EPYC, Intel Xeon).", "r²SCAN relaxation of the glass in our DFT code, 6 runs (105 atoms): 126 to 591 s each on 16 vCPUs (AMD EPYC, Intel Xeon).", "levels of the glass in our DFT code, once with HSE06 and twice with dielectric-dependent PBE0, 6 runs (105 atoms): 230 to 538 s each on 16 vCPUs (AMD EPYC, Intel Xeon).", "melt and quench of the insulator on the channel with PET-MAD, 10 runs (250 atoms): 624 to 1,853 s each on 16 vCPUs (AMD EPYC, Intel Xeon).", "r²SCAN relaxation of the stack in our DFT code, 10 runs (250 atoms): 372 to 615 s each on 16 vCPUs (AMD EPYC, Intel Xeon)."]}